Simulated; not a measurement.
{"formula": "K4FeSe4", "space_group": "P4_2/nmc", "property": "plasma frequency and Fermi velocity", "method": {"name": "r²SCAN+rVV10", "program": "The DFT code and BoltzTraP2 26.3.1", "known_error": "In our tests on 28 metals, its plasma frequencies missed the measured ones by 13% in the median and were mostly too high, most of all in the magnets Fe and FeSn, at 1.7 and 2.6 times the measured."}, "notes": ["BoltzTraP2 interpolated the bands from 640 irreducible k-points. The sums over the Fermi surface are at 300 K, without spin–orbit coupling. The plasma frequency is Drude's, unscreened. All electrons are taken to have one mean free path λ, which isn't calculated. Correlations that make electrons heavier are left out.", "These are the figures of the magnetic order that is given, and can change much with that order.", "The remaining notes are on the crystal's structure and ground state.", "r²SCAN+rVV10 can give a metal moments that are too large, or that the real one lacks, and can choose the wrong order."], "caution": "The crystal's structure or ground state is in some doubt; see the notes after the results.", "structure": {"origin_choice": 2, "cell": {"a": 9.174, "c": 6.725}, "sites": [["K", "8g", 0.25, 0.0221, 0.5849], ["Fe", "2a", 0.75, 0.25, 0.75], ["Se", "8g", 0.25, 0.5313, 0.0728]], "relaxed_in": "r²SCAN+rVV10", "starting_structure": "a calculated one from the Alexandria database"}, "values": {"plasma_frequency_eV": 0.6, "rms_fermi_velocity_1e5_m_per_s": 1.07, "resistivity_times_mean_free_path_1e-16_ohm_m2": 158, "lowest_plasma_frequency_eV": 0.45, "highest_plasma_frequency_eV": 0.66, "resistivity_times_mean_free_path_along_best_axis_1e-16_ohm_m2": 135, "resistivity_times_mean_free_path_along_worst_axis_1e-16_ohm_m2": 239, "spin_polarisation_of_current_percent": 100}, "ground_state": {"method": "r²SCAN+rVV10", "program": "dft", "energy_above_hull_meV_per_atom": 65, "magnetic_order": "ferromagnetic"}, "notes_on_the_results": {"notes": ["The plasma frequency is 0.66 eV in the ab plane and 0.45 along c, with a root mean square of 0.60.", "The resistivity times λ is 135 × 10⁻¹⁶ Ω m² in the ab plane and 239 along c, with a harmonic mean of 158.", "The mean plasma frequency is 0.60 eV for the majority spin and 0.00 eV for the minority spin, which add in squares. In these sums the two spins have 0.38 and 0.00 states per eV and atom. With one relaxation time, the current's spin polarisation is 100%, in favour of the majority spin.", "The remaining notes are on the crystal's structure and ground state.", "The Fe ions lie on a symmetry axis and, by a rough count from the net moment, may have their d level partly filled. Uniform strains that split it led to no clearly lower state, but no run started from a Jahn–Teller distortion that alternates from ion to ion. So r²SCAN+rVV10 could have missed a gap that needs such a distortion, or an order of the orbitals or charges."]}, "run_times": {"this_property": ["r²SCAN+rVV10 single point with band energies, 10 runs (18 atoms, 256 k-points, spin-polarised): from 24 s (bands at 48 k-points) to 3.5 min (bands at 320 k-points) on 16 vCPUs, summing to 18 min.", "BoltzTraP2, band interpolation and Boltzmann transport, 5 runs (18 atoms, 11 bands): from 2 s (110 irreducible k-points) to 6 s (640 irreducible k-points) on 4 vCPUs (AMD EPYC), summing to 19 s.", "Together these used 4.9 vCPU-hours."]}}